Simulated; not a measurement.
{"material": "amorphous Al₆₀Zn₂₇P₁₃ oxide", "family": "silicate glasses and oxynitrides", "design": {"base": "Al", "second": "Zn", "second_percent": 27, "third": "P", "third_percent": 13, "fourth": null, "fourth_percent": 0, "nitrogen": 0}, "nominal_atomic_percent": {"Al": 24.05, "O": 59.92, "P": 5.21, "Zn": 10.82}, "method": "One cell of this glass, which learned potentials quenched from the melt and DFT then relaxed. One cell's values scatter about the glass's. Springs kept the hot anions from pairing. So fast a quench leaves more disorder than a real glass has, and the composition may really crystallise or unmix. VASP then calculated the cells in r²SCAN+rVV10 at one k-point, without spin. A cell counts as relaxed if no force is over 0.15 eV/Å. A learned potential proposes how the ions follow a strain or a field, and directions in which it slides are pinned. That can leave one cell's modulus a fifth too high. The moduli are Voigt's averages, an upper bound. Neighbours are counted within 1.32 times the cation's usual distance to its three nearest anions, and their means are over the cations. The mean bond length averages each kind of bond's median. The formation energy is from the elements' crystals and molecules, whose runs had their own cutoff and k-meshes, with no correction. The electrons' responses are plain r²SCAN's. The spectrum is of independent electrons on a finer mesh, with the empty bands raised by HSE06's shift. Tauc's line is fitted where α is 30,000 to 200,000 per cm, and no gap is given where it ends well below the cells' lowest transitions. The index is at 633 nm, from ε∞ in a finite field, with that spectrum's dispersion.", "check_against_measurements": {"summary": "Against measurements on dense films and bulk glasses of oxides and oxynitrides, this method's mean error, and its root-mean-square error in a change, were: density 1% low and 5% (45 cases); Young's modulus 18% low and 21% (29 cases); index 1% high and 3% (34 cases); dielectric constant κ 3% low and 37% (76 cases); Tauc gap 13% low and 23% (31 cases, and 1 with no value). Over amorphous materials of all sorts, they were 1% high and 2% for 50 bond lengths, and 1% high and 13% for 53 coordination numbers. No formation energy or thermal conductivity was compared.", "properties": {"density": {"bar": "met", "least_change_taken_as_resolved": "12%"}, "Young's modulus": {"bar": "missed, with an error in a change of 21% (23% among films), against a bar of 11% and 64% for predicting no change", "least_change_taken_as_resolved": "26%"}, "refractive index": {"bar": "missed, with an error in a change of 4.1% among films, against a bar of 3.5% and 19% for predicting no change", "least_change_taken_as_resolved": "7%"}, "dielectric constant κ": {"bar": "missed, with an error in a change of 37% (45% among films), against a bar of 15% and 90% for predicting no change", "least_change_taken_as_resolved": "45%"}, "Tauc gap": {"bar": "missed, with an error in a change of 23%, against a bar of 9% and 39% for predicting no change", "least_change_taken_as_resolved": "26%"}, "mean bond length": {"bar": "missed, with an error in a change of 2.7% among films, against a bar of 2% and 22% for predicting no change", "least_change_taken_as_resolved": "4%"}, "mean coordination number": {"bar": "missed, with an error in a change of 13% (15% among films), against a bar of 10% and 69% for predicting no change", "least_change_taken_as_resolved": "17%"}}}, "atoms_in_the_cell": {"Al": 24, "O": 61, "P": 6, "Zn": 10}, "density_g_per_cm3": 3.298, "youngs_modulus_gpa": 105.228, "mean_coordination": 4.175, "mean_bond_length_angstrom": 1.8, "formation_energy_ev_per_atom": -2.739, "static_dielectric_constant": 7.286, "refractive_index": 1.645, "tauc_gap_ev": 4.615, "bulk_modulus_gpa": 90.768, "shear_modulus_gpa": 40.262, "electronic_dielectric_constant": 2.662, "hse06_gap_between_levels_at_gamma_ev": 4.776, "failures": [], "structure_from_the_learned_potential": {"cubic_cell_side_angstrom": 10.724, "positions_angstrom": {"Al": [[10.672, 0.839, 8.697], [8.791, 2.257, 10.318], [4.487, 7.721, 7.131], [0.217, 5.391, 1.44], [10.237, 5.998, 7.143], [8.582, 0.931, 2.356], [7.85, 5.363, 3.098], [5.411, 0.009, 8.29], [5.9, 4.146, 1.125], [5.722, 1.333, 2.895], [3.998, 5.521, 5.769], [4.541, 3.343, 3.893], [2.331, 6.659, 3.596], [9.937, 3.196, 6.546], [3.589, 1.03, 5.509], [8.263, 9.659, 9.482], [3.992, 6.479, 0.11], [2.564, 5.222, 8.396], [10.409, 7.721, 9.834], [3.674, 0.85, 0.31], [6.247, 1.234, 10.711], [8.481, 5.376, 10.702], [9.619, 3.462, 3.575], [1.861, 3.674, 4.707]], "O": [[4.723, 9.104, 8.207], [3.56, 6.165, 7.315], [0.07, 2.48, 7.899], [7.376, 5.139, 1.336], [9.071, 4.701, 6.824], [8.916, 10.0, 2.493], [1.601, 0.461, 8.44], [7.568, 5.876, 9.325], [3.291, 3.615, 8.343], [5.511, 7.034, 10.069], [2.968, 10.078, 10.5], [6.481, 3.056, 7.299], [2.513, 2.435, 5.754], [6.145, 6.012, 3.398], [4.692, 1.594, 4.286], [7.822, 1.522, 0.858], [4.892, 7.074, 5.372], [9.465, 10.322, 8.298], [8.123, 1.913, 8.743], [9.938, 2.052, 2.577], [10.177, 7.59, 3.191], [2.881, 8.583, 6.593], [1.335, 9.341, 1.539], [0.077, 3.458, 4.937], [5.67, 3.119, 2.547], [4.712, 1.169, 9.582], [6.022, 8.561, 3.682], [2.845, 10.345, 4.795], [2.675, 5.88, 9.935], [1.844, 8.133, 4.358], [6.783, 10.594, 9.712], [7.975, 3.859, 4.104], [5.988, 6.747, 7.606], [3.291, 7.916, 0.825], [1.345, 8.328, 9.947], [6.13, 3.083, 10.456], [2.895, 3.497, 3.292], [8.955, 8.716, 5.195], [10.013, 6.326, 0.196], [2.577, 2.003, 0.894], [0.765, 9.726, 6.012], [7.232, 0.806, 3.496], [2.436, 5.393, 4.947], [4.413, 5.02, 1.008], [6.744, 0.546, 7.156], [5.152, 0.722, 1.345], [3.994, 7.075, 3.137], [1.624, 5.908, 2.247], [8.568, 2.055, 6.292], [0.849, 5.096, 7.908], [10.499, 6.79, 5.574], [9.391, 8.915, 10.613], [9.194, 3.902, 10.215], [10.062, 7.428, 8.143], [5.089, 4.292, 5.261], [10.296, 1.352, 10.356], [0.88, 3.986, 0.565], [8.32, 6.492, 4.391], [9.661, 4.889, 2.546], [7.414, 8.278, 8.839], [4.079, 0.694, 7.144]], "P": [[2.206, 8.881, 0.394], [6.595, 7.011, 8.978], [7.477, 1.86, 7.361], [9.531, 7.409, 4.54], [2.043, 9.193, 5.415], [5.338, 7.229, 3.829]], "Zn": [[2.419, 2.041, 7.725], [2.749, 4.005, 1.321], [7.176, 4.274, 5.836], [9.937, 9.048, 6.92], [0.684, 2.022, 1.12], [7.66, 9.577, 3.894], [2.866, 9.856, 8.192], [5.039, 3.145, 8.842], [10.201, 8.937, 1.747], [0.275, 3.912, 9.413]]}}, "structure_relaxed_by_dft": {"cubic_cell_side_angstrom": 10.744, "positions_angstrom": {"Al": [[10.692, 0.841, 8.71], [8.802, 2.26, 10.337], [4.499, 7.736, 7.142], [0.224, 5.4, 1.433], [10.261, 6.012, 7.158], [8.592, 0.934, 2.361], [7.866, 5.375, 3.098], [5.43, 0.012, 8.299], [5.907, 4.149, 1.126], [5.728, 1.339, 2.896], [3.998, 5.526, 5.783], [4.532, 3.346, 3.89], [2.336, 6.67, 3.6], [9.957, 3.205, 6.554], [3.599, 1.041, 5.522], [8.281, 9.677, 9.499], [3.991, 6.478, 0.122], [2.571, 5.235, 8.408], [10.429, 7.733, 9.856], [3.68, 0.84, 0.303], [6.255, 1.233, 10.73], [8.494, 5.381, 10.724], [9.641, 3.473, 3.574], [1.857, 3.679, 4.717]], "O": [[4.751, 9.123, 8.208], [3.563, 6.185, 7.325], [0.067, 2.481, 7.91], [7.387, 5.14, 1.342], [9.098, 4.713, 6.837], [8.933, 10.021, 2.499], [1.605, 0.462, 8.469], [7.562, 5.881, 9.359], [3.299, 3.629, 8.345], [5.498, 7.032, 10.082], [2.988, 10.078, 10.514], [6.49, 3.058, 7.313], [2.518, 2.442, 5.763], [6.169, 6.031, 3.417], [4.691, 1.599, 4.283], [7.831, 1.525, 0.86], [4.906, 7.076, 5.388], [9.48, 10.344, 8.312], [8.137, 1.934, 8.76], [9.946, 2.058, 2.574], [10.235, 7.64, 3.218], [2.89, 8.609, 6.614], [1.351, 9.364, 1.536], [0.073, 3.46, 4.943], [5.672, 3.125, 2.551], [4.722, 1.158, 9.598], [6.025, 8.574, 3.703], [2.853, 10.369, 4.82], [2.678, 5.878, 9.957], [1.883, 8.145, 4.379], [6.808, 10.625, 9.724], [7.997, 3.876, 4.105], [6.004, 6.769, 7.628], [3.29, 7.92, 0.825], [1.346, 8.337, 9.977], [6.125, 3.08, 10.482], [2.882, 3.499, 3.293], [8.968, 8.732, 5.208], [10.029, 6.336, 0.195], [2.58, 1.995, 0.885], [0.764, 9.733, 6.004], [7.239, 0.81, 3.499], [2.438, 5.401, 4.951], [4.421, 5.029, 1.025], [6.764, 0.556, 7.179], [5.155, 0.728, 1.345], [4.008, 7.076, 3.157], [1.62, 5.935, 2.247], [8.581, 2.069, 6.311], [0.858, 5.106, 7.919], [10.51, 6.805, 5.587], [9.417, 8.935, 10.629], [9.209, 3.906, 10.244], [10.083, 7.438, 8.165], [5.084, 4.292, 5.263], [10.308, 1.357, 10.368], [0.882, 3.99, 0.561], [8.356, 6.522, 4.359], [9.686, 4.901, 2.542], [7.417, 8.285, 8.904], [4.097, 0.704, 7.155]], "P": [[2.215, 8.892, 0.393], [6.597, 7.02, 9.008], [7.495, 1.87, 7.382], [9.56, 7.435, 4.546], [2.056, 9.211, 5.43], [5.35, 7.238, 3.848]], "Zn": [[2.418, 2.047, 7.742], [2.754, 3.999, 1.31], [7.174, 4.261, 5.833], [9.964, 9.065, 6.934], [0.681, 2.026, 1.113], [7.67, 9.595, 3.9], [2.882, 9.885, 8.215], [5.044, 3.136, 8.85], [10.23, 8.968, 1.751], [0.269, 3.918, 9.424]]}}, "run_times": ["melt and quench on the learned potential PET-MAD-S 1.6 (with VASP's single points, to correct its pressure), 6 runs (97 to 102 atoms): 3,187 to 6,411 s each on 4 vCPUs (AMD EPYC, Intel Xeon).", "r²SCAN+rVV10 relaxation in VASP, 6 runs (97 to 102 atoms): 453 to 850 s each on 16 vCPUs (AMD EPYC, Intel Xeon).", "r²SCAN response to a field in VASP, 4 runs (97 to 102 atoms): 1,052 to 1,454 s each on 16 vCPUs (AMD EPYC, Intel Xeon).", "r²SCAN+rVV10 force constants in VASP, 4 runs (97 to 102 atoms): 920 to 1,899 s each on 16 vCPUs (AMD EPYC, Intel Xeon).", "r²SCAN+rVV10 elastic constants in VASP, 6 runs (97 to 102 atoms): 1,375 to 2,413 s each on 16 vCPUs (AMD EPYC, Intel Xeon).", "HSE06 levels in VASP, 4 runs (97 to 102 atoms): 132 to 247 s each on 16 vCPUs (AMD EPYC, Intel Xeon).", "r²SCAN optical spectrum in VASP, 4 runs (97 to 102 atoms): 401 to 869 s each on 16 vCPUs (AMD EPYC, Intel Xeon)."]}